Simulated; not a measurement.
{"formula": "Ba2MgGa4Al3", "space_group": "P-4m2", "property": "electric field gradients and quadrupole couplings", "method": {"name": "r²SCAN", "program": "dft", "known_error": "In our tests on 74 crystals, 83 quadrupole couplings of various elements lay typically 10% from the measured ones, and within 25% four times in five, though small ones can be far off."}, "notes": ["The gradients are for atoms at rest. Vzz is the tensor's principal value of largest size. A coupling is the size of eQVzz/h, for the isotope's tabulated quadrupole moment Q (Stone, IAEA, INDC(NDS)-0833, 2021). A site's number counts its element's sites in the structure's order."], "caution": "Some of these results are doubtful; see the notes after them.", "structure": {"cell": {"a": 4.573, "c": 11.166}, "sites": [["Ba", "2g", 0, 0.5, 0.2588], ["Mg", "1a", 0, 0, 0], ["Ga", "1c", 0.5, 0.5, 0.5], ["Ga", "1d", 0, 0, 0.5], ["Ga", "2g", 0, 0.5, 0.8629], ["Al", "1b", 0.5, 0.5, 0], ["Al", "2g", 0, 0.5, 0.6259]], "relaxed_in": "r²SCAN", "starting_structure": "a calculated one from the Alexandria database"}, "values": {"sites": {"Ba": {"Vzz_1e21_V_per_m2": 4.13, "asymmetry": 0.72, "isotope": "137Ba", "quadrupole_coupling_size_MHz": 23.6, "highest_NQR_line_MHz": 12.7}, "Mg": {"Vzz_1e21_V_per_m2": -0.94, "asymmetry": 0.0, "isotope": "25Mg", "quadrupole_coupling_size_MHz": 4.52, "highest_NQR_line_MHz": 1.36}, "Ga1": {"Vzz_1e21_V_per_m2": -7.44, "asymmetry": 0.0, "isotope": "69Ga", "quadrupole_coupling_size_MHz": 30.7, "highest_NQR_line_MHz": 15.4}, "Ga2": {"Vzz_1e21_V_per_m2": -8.13, "asymmetry": 0.0, "isotope": "69Ga", "quadrupole_coupling_size_MHz": 33.6, "highest_NQR_line_MHz": 16.8}, "Ga3": {"Vzz_1e21_V_per_m2": 2.02, "asymmetry": 0.38, "isotope": "69Ga", "quadrupole_coupling_size_MHz": 8.35, "highest_NQR_line_MHz": 4.27}, "Al1": {"Vzz_1e21_V_per_m2": -0.68, "asymmetry": 0.0, "Vzz_axis": "along c", "isotope": "27Al", "quadrupole_coupling_size_MHz": 2.41, "highest_NQR_line_MHz": 0.723}, "Al2": {"Vzz_1e21_V_per_m2": -0.33, "asymmetry": 0.37, "Vzz_axis": "along c (towards a neighbouring Ga)", "isotope": "27Al", "quadrupole_coupling_size_MHz": 1.17, "highest_NQR_line_MHz": 0.341}}}, "ground_state": {"method": "r²SCAN", "program": "dft", "energy_above_hull_meV_per_atom": 12, "magnetic_order": "none"}, "notes_on_the_results": {"notes": ["By Löwdin's projections, Al1's p orbital along the axis of Vzz holds 0.71 electrons, and the two across it 0.75 each on average; Al2's p orbital along the axis of Vzz holds 0.68 electrons, and the two across it 0.67 each on average. These counts move charge from anions to cations, so they compare only between sites with like neighbours, and to about 0.03 electron. In our tests an imbalance of under 0.2 electron followed the gradient poorly.", "At Ba, Mg, Ga1, Ga2 and Ga3, a coarser mesh of k-points may change the gradient by up to a quarter, or by 0.04 × 10²¹ V/m² where it is small."]}, "run_times": {"this_property": ["r²SCAN single point with electric field gradients (10 atoms, 1,620 k-points): 19 s on 16 vCPUs (AMD EPYC).", "r²SCAN single point with electric field gradients (10 atoms, 784 k-points): 48 s on 4 vCPUs (AMD EPYC).", "r²SCAN single point (10 atoms, 384 k-points): 26 s on 4 vCPUs (AMD EPYC).", "Together these used 10 vCPU-minutes."]}}